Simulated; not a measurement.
{"formula": "Fe2As3", "space_group": "R-3c", "property": "orbital make-up of the electronic states", "method": {"name": "r²SCAN, with Löwdin's projections of the states", "program": "our DFT code", "known_error": "In our tests on 61 crystals, our DFT code and VASP agreed within 0.05 eV on a centre and 1 point on a share nine times in ten, but another choice of orbitals often changes a share by 10 to 60% of itself, and typically moves a centre by 0.1 eV, or by 0.3 for an early metal's d and 0.7 for a metal's p."}, "notes": ["Our DFT code projects the states on free atoms' orbitals, made orthogonal by Löwdin's method, and our own script averages over energy, so counts and shares are approximate.", "A shell's centre is the mean energy of the middle 80% of its filled states, over all its element's atoms, and its marks are the means around their 10% and 90% points. Its count includes its share of the bonds, so a formally empty shell has one too.", "Energies are from the Fermi level, and states are counted down to −12 eV, or −17 for As 4s and As 4p. A shell may have gaps between its marks, so its centre is a mean and needn't be a level. Weight in a distant band can pull a mark far out, and the centre too.", "Densities of states are of both spins, and are converged to about 5%, except beside narrow peaks and in dips. Those at the Fermi level are averaged over about 0.1 eV, so beside a steep edge they take in its tail.", "The rest of the states lies in shells that aren't named, such as most elements' outer s, or in no orbital, as between the atoms. Most metals' empty p shells aren't projected on, so their neighbours' counts and shares take in part of that weight.", "The remaining notes are on the crystal's structure and ground state.", "r²SCAN puts the magnetic metals Cr, Fe and Co too low in energy beside many of their compounds, so one that has been made can seem unstable, most of all where that element is among its competing phases.", "r²SCAN can give a metal moments that are too large, or that the real one lacks, and can choose the wrong order."], "structure": {"cell": {"a": 5.979, "c": 15.41}, "sites": [["Fe", "12c", 0, 0, 0.1644], ["As", "18e", 0.3426, 0, 0.25]], "relaxed_in": "r²SCAN", "starting_structure": "a guess, made by putting other elements into a known structure and scaling its cell"}, "values": {"filled_shells": {"Fe 3d": {"electrons_per_atom": 6.9, "centre_eV": -2.63, "lower_mark_eV": -4.7, "upper_mark_eV": -0.7}, "As 4s": {"electrons_per_atom": 1.7, "centre_eV": -11.43, "lower_mark_eV": -13.1, "upper_mark_eV": -7.4}, "As 4p": {"electrons_per_atom": 3.5, "centre_eV": -3.78, "lower_mark_eV": -6.7, "upper_mark_eV": -1.3}}, "states_at_the_fermi_level_per_eV_per_atom": 0.13, "mean_states_per_eV_per_atom_in_ranges_from_the_fermi_level": {"−1.5 to 0 eV": 0.59, "−0.3 to 0 eV": 0.39, "0 to 0.3 eV": 0.28, "0 to 1.5 eV": 0.71}, "shares_at_the_fermi_level_percent": {"Fe 3d": 63, "As 4p": 30, "As 4s": 3, "the rest": 4}, "states_at_the_fermi_level_per_eV_per_atom_of_its_element": {"Fe 3d": 0.21, "As 4s": 0.007, "As 4p": 0.065}}, "ground_state": {"method": "r²SCAN", "program": "our DFT code", "energy_above_hull_meV_per_atom": 110, "magnetic_order": "antiferromagnetic"}, "notes_on_the_results": {"notes": ["Within 1.5 eV of the Fermi level the density of states, per eV and atom and averaged over about 0.1 eV, is highest (1.02) at +0.75 eV. Within 1.5 eV of the Fermi level it is lowest (0.12) at +0.05 eV."]}, "run_times": {"this_property": ["Our DFT code, r²SCAN single point with density of states (10 atoms, 7×7×7 k-mesh, 14×14×14 k-mesh for the density of states, spin-polarised): 66 s on 16 vCPUs (AMD EPYC)."]}}